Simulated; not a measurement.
{"formula": "Ba2Sb2Te", "space_group": "I4/mmm", "property": "electric field gradients and quadrupole couplings", "method": {"name": "r²SCAN+rVV10", "program": "dft", "known_error": "These runs use's own PAW data, which differ from the ground state's."}, "notes": ["The gradients are for atoms at rest. Vzz is the tensor's principal value of largest size. A coupling is the size of eQVzz/h, for the isotope's tabulated quadrupole moment Q (Stone, IAEA, INDC(NDS)-0833, 2021).", "Spin–orbit coupling is left out, which can move the gradients at and beside Sb and Te. In our tests it moved some heavy elements' by next to nothing, and Bi's in Bi₂Se₃ by over half."], "caution": "Some of these results are doubtful; see the notes after them.", "values": {"sites": {"Ba": {"Vzz_1e21_V_per_m2": 1.79, "asymmetry": 0.0, "isotope": "137Ba", "quadrupole_coupling_size_MHz": 10.2, "highest_NQR_line_MHz": 5.1}, "Sb": {"Vzz_1e21_V_per_m2": -53.2, "asymmetry": 0.0, "Vzz_axis": "along c", "isotope": "121Sb", "quadrupole_coupling_size_MHz": 698, "highest_NQR_line_MHz": 209}, "Te": {"Vzz_1e21_V_per_m2": 2.66, "asymmetry": 0.0}}}, "structure": {"cell": {"a": 4.397, "c": 18.845}, "sites": [["Ba", "4e", 0, 0, 0.3986], ["Sb", "4d", 0, 0.5, 0.25], ["Te", "2a", 0, 0, 0]], "relaxed_in": "r²SCAN+rVV10", "starting_structure": "a calculated one from the Alexandria database"}, "ground_state": {"method": "r²SCAN+rVV10", "program": "dft", "energy_above_hull_meV_per_atom": 64, "magnetic_order": "none"}, "notes_on_the_results": {"notes": ["By Löwdin's projections in the DFT code, Sb's p orbital along the axis of Vzz holds 1.48 electrons, and the two across it 0.97 each on average. These counts move charge from anions to cations, so they compare only between sites with like neighbours, and to about 0.03 electron. In our tests such counts followed large changes of a gradient, but not always those of about 10%.", "At Ba and Te, a coarser mesh of k-points may change the gradient by up to a quarter, or by 0.04 × 10²¹ V/m² where it is small."]}, "run_times": {"this_property": ["r²SCAN+rVV10 single point with electric field gradients (5 atoms, 2,352 k-points): 47 s on 4 vCPUs (Intel Xeon).", "r²SCAN+rVV10 single point with electric field gradients on a coarser k-mesh as a check (5 atoms, 1,125 k-points): 12 s on 4 vCPUs (Intel Xeon).", "r²SCAN+rVV10 single point (5 atoms, 512 k-points): 14 s on 4 vCPUs (AMD EPYC).", "Together these used 4.9 vCPU-minutes."]}}